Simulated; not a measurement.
{"formula": "RuAsP", "space_group": "Pmn2_1", "property": "Seebeck coefficient against doping and temperature", "of": {"carriers": "holes"}, "method": {"name": "Boltzmann equation at a constant relaxation time, on HSE06's bands with spin–orbit coupling, as our own script fitted them to its levels and r²SCAN's", "program": "The DFT code and BoltzTraP2 26.3.1", "known_error": "In our tests on 16 doped crystals with gaps under 1 eV in r²SCAN, it missed 66 measured coefficients by 20 μV/K in the median, and nine in ten by under 70."}, "notes": ["BoltzTraP2 interpolated the bands from 581 k-points that symmetry leaves distinct, and misses further points near the edges by about 4 meV.", "Each mass is that of one parabolic band with as many holes and the same conductivity or Seebeck coefficient. Those are of the holes alone, and count the undoped crystal's own among them.", "The values without an axis are for grains of all orientations side by side.", "While one sign of carrier conducts, the coefficient depends on how the relaxation time changes with energy, and not on its length. The second set of values has scattering in proportion to the density of states, which in doped crystals missed measurements by more, nearly always falling short, and sometimes had the wrong sign.", "Doping only moves the Fermi level in the static crystal's bands, which is crude at 10²¹ per cm³. Phonon drag and polarons are left out, and whether the crystal can be so doped or so heated isn't calculated."], "caution": "Some of these results are doubtful; see the notes after them.", "structure": {"cell": {"a": 2.947, "b": 5.284, "c": 6.049}, "sites": [["Ru", "2a", 0, 0.2332, 0], ["As", "2a", 0, 0.4119, 0.3769], ["P", "2a", 0, 0.0772, 0.6367]], "relaxed_in": "r²SCAN", "starting_structure": "a calculated one from the Open Quantum Materials Database"}, "values": {"net_doping_per_cm3": [1e+18, 1e+19, 1e+20, 1e+21], "seebeck_coefficient_microvolt_per_K": {"300 K": [456, 268, 128, 58], "600 K": [600, 404, 228, 113], "900 K": [624, 498, 310, 160]}, "seebeck_coefficient_with_scattering_by_density_of_states_microvolt_per_K": {"300 K": [368, 177, 59, -21], "600 K": [485, 290, 121, -1], "900 K": [505, 369, 183, 35]}, "seebeck_coefficient_by_axis_microvolt_per_K": {"a": {"300 K": [450, 260, 120, 57], "600 K": [590, 395, 220, 113], "900 K": [596, 491, 304, 160]}, "b": {"300 K": [460, 270, 126, 59], "600 K": [599, 403, 226, 108], "900 K": [591, 490, 302, 148]}, "c": {"300 K": [461, 274, 136, 57], "600 K": [609, 414, 235, 116], "900 K": [673, 508, 319, 169]}}, "conductivity_over_relaxation_time_1e18_per_ohm_m_s": {"300 K": [0.092, 0.91, 8.4, 63], "600 K": [0.079, 0.79, 7.5, 55], "900 K": [0.069, 0.62, 5.9, 47]}, "conductivity_over_relaxation_time_by_axis_1e18_per_ohm_m_s": {"a": {"300 K": [0.096, 0.94, 8.1, 56], "600 K": [0.077, 0.76, 7.0, 49], "900 K": [0.066, 0.58, 5.5, 42]}, "b": {"300 K": [0.082, 0.82, 7.6, 57], "600 K": [0.071, 0.71, 6.7, 49], "900 K": [0.062, 0.55, 5.2, 40]}, "c": {"300 K": [0.097, 0.96, 9.4, 76], "600 K": [0.089, 0.89, 8.7, 67], "900 K": [0.08, 0.73, 7.1, 58]}}, "undoped_seebeck_coefficient_microvolt_per_K": {"600 K": 315, "900 K": 178}, "undoped_seebeck_coefficient_with_scattering_by_density_of_states_microvolt_per_K": {"600 K": 407, "900 K": 139}, "undoped_seebeck_coefficient_by_axis_microvolt_per_K": {"a": {"600 K": 191, "900 K": 56}, "b": {"600 K": 126, "900 K": 38}, "c": {"600 K": 684, "900 K": 483}}, "undoped_conductivity_over_relaxation_time_1e18_per_ohm_m_s": {"600 K": 0.00059, "900 K": 0.028}, "undoped_conductivity_over_relaxation_time_by_axis_1e18_per_ohm_m_s": {"a": {"600 K": 0.00062, "900 K": 0.03}, "b": {"600 K": 0.00061, "900 K": 0.029}, "c": {"600 K": 0.00052, "900 K": 0.025}}, "undoped_carriers_of_each_sign_per_cm3": {"600 K": 4800000000000000.0, "900 K": 2.7e+17}, "fermi_level_below_the_valence_band_top_eV": {"300 K": [-0.07, 0.0, 0.09, 0.27], "600 K": [-0.21, -0.09, 0.05, 0.24], "900 K": [-0.39, -0.21, -0.03, 0.19]}, "conductivity_mass_in_electron_masses": {"300 K": [0.31, 0.31, 0.34, 0.45], "600 K": [0.36, 0.36, 0.38, 0.51], "900 K": [0.46, 0.46, 0.47, 0.61]}, "seebeck_mass_in_electron_masses": {"300 K": [0.75, 0.79, 1.1, 2.0], "600 K": [1.1, 1.2, 1.3, 2.1], "900 K": [1.6, 1.6, 1.7, 2.2]}, "highest_power_factor_over_relaxation_time_1e10_W_per_m_K2_s": {"300 K": 21, "600 K": 70, "900 K": 120}, "doping_at_that_power_factor_per_cm3": {"300 K": 1e+21, "600 K": 1e+21, "900 K": 1e+21}, "seebeck_coefficient_at_that_power_factor_microvolt_per_K": {"300 K": 58, "600 K": 113, "900 K": 160}, "with_a_coefficient_of_at_least_100_microvolt_per_K": {"highest_power_factor_over_relaxation_time_1e10_W_per_m_K2_s": {"300 K": 15}, "doping_at_that_power_factor_per_cm3": {"300 K": 2e+20}, "seebeck_coefficient_at_that_power_factor_microvolt_per_K": {"300 K": 101}}, "gap_of_these_bands_eV": 0.98}, "ground_state": {"method": "r²SCAN", "program": "dft", "energy_above_hull_meV_per_atom": 6, "magnetic_order": "none"}, "notes_on_the_results": {"notes": ["The bands are r²SCAN's, corrected by a fit to HSE06's own levels at 71 k-points. Near the edges the fit misses a point that is left out of it by about 13 meV, on average.", "The bands have a gap of 0.98 eV, against a gap of 0.59 eV in r²SCAN with spin–orbit coupling.", "Within 0.3 eV of their top, the valence bands have maxima at a point near k = (0.15, 0.5, 0.47) (2 valleys), at the zone-boundary point k = (0.5, 0, 0.5) (one valley, 0.03 eV lower), at a point near k = (0.14, 0.5, 0.48) (2 valleys, 0.05 eV lower), at the zone-boundary point k = (0.5, 0, 0.5) (one valley, 0.08 eV lower) and further off at other points. Here k is in the reciprocal axes of the conventional cell. Valleys with a barrier of under 15 meV between them count as one.", "The undoped crystal's own electrons and holes change the coefficient by 10 μV/K or more up to 10¹⁸ per cm³ at 900 K, and the second set's often at heavier doping and lower temperature too. Those values hang on the gap, and on giving electrons and holes the same relaxation time.", "The undoped values hang on the gap, and the coefficient above all on the assumption that electrons and holes have the same relaxation time. At 600 K they hold only for a perfect crystal, since a real one's defects can outnumber so few carriers. At 300 K the gap is too wide for the sums to give them.", "The highest power factor is sought among the dopings of 10¹⁷ to 10²¹ per cm³ that give the coefficient the carriers' own sign, and leave the Fermi level within 0.5 eV of the gap. At 300, 600 and 900 K it is still rising at one of those limits. At 300 K its coefficient is under 100 μV/K in size, so the carriers' own conduction of heat would leave a poor thermoelectric.", "The remaining notes are on the crystal's structure and ground state.", "At its size, the gap in r²SCAN is typically 20 to 40% too narrow, by our tests, and can be under half the real one."]}, "run_times": {"this_property": ["r²SCAN+SOC single point with band energies, 6 runs (6 atoms, 200 k-points): from 9 s (bands at 46 k-points) to 19 s (bands at 149 k-points) on 16 vCPUs (AMD EPYC), summing to 82 s.", "r²SCAN+SOC single point with band energies, 2 runs (6 atoms, 200 k-points): 12 s (bands at 17 k-points) and 23 s (bands at 22 k-points) on 4 vCPUs (AMD EPYC).", "Gaussian-process model of a hybrid's correction to the bands, 4 runs: 2 to 4 s each on 4 vCPUs (AMD EPYC), summing to 12 s.", "HSE06+SOC single point with band energies, 3 runs (6 atoms, 72 k-points, light settings): from 59 s (bands at 19 k-points) to 74 s (bands at 15 k-points) on 16 vCPUs (AMD EPYC), summing to 3.3 min.", "BoltzTraP2, band interpolation and Boltzmann transport (6 atoms, 12 bands, 581 irreducible k-points): 48 s on 4 vCPUs (AMD EPYC).", "BoltzTraP2, band interpolation and search for valleys (6 atoms, 12 bands, 581 irreducible k-points): 38 s on 4 vCPUs (AMD EPYC).", "Together these used 84 vCPU-minutes."]}}